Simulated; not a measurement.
{"formula": "Na2Cr(AsO4)(CO3)", "space_group": "P2_1/m", "property": "band gap", "method": {"name": "HSE06, without phonons or spin–orbit coupling", "program": "dft", "known_error": "In our tests on 44 magnetic insulators of 3d metals, HSE06 missed the measured gap, mostly an edge of absorption, by 0.7 eV on average, and was usually too wide."}, "notes": ["Whether the gap is direct is judged in the zone of the magnetic cell, which is twice as large as the crystal's primitive cell and folds its bands.", "Excitations within a partly filled d shell can absorb light far below this gap.", "The remaining notes are on the crystal's structure and ground state.", "r²SCAN+U can choose the wrong magnetic order, or give one to a crystal that really has none."], "structure": {"cell": {"a": 5.241, "b": 6.624, "c": 8.957, "beta": 91.69}, "sites": [["Na", "4f", 0.2326, 0.0037, 0.2763], ["Cr", "2e", 0.2112, 0.25, 0.8439], ["C", "2e", 0.2857, 0.25, 0.5786], ["As", "2e", 0.7125, 0.25, 0.0761], ["O", "2e", 0.0597, 0.25, 0.6362], ["O", "2e", 0.3242, 0.25, 0.4427], ["O", "2e", 0.3895, 0.25, 0.0462], ["O", "2e", 0.469, 0.25, 0.6816], ["O", "2e", 0.8528, 0.25, 0.9091], ["O", "4f", 0.1984, 0.5481, 0.8218]], "relaxed_in": "r²SCAN+U (U = 1 eV on Cr)", "starting_structure": "a calculated one from the Materials Project"}, "values": {"band_gap_eV": 5.05, "gap_type": "indirect", "least_direct_gap_eV": 5.1, "sizes_of_the_largest_moments_within_atomic_spheres_μB": {"Cr": 2.48}}, "ground_state": {"method": "r²SCAN+U", "program": "dft", "energy_above_hull_meV_per_atom": 16, "band_gap_eV": 3.48, "magnetic_order": "antiferromagnetic"}, "run_times": {"this_property": ["HSE06 single point with band energies (48 atoms, 12 k-points, bands at 5 k-points, spin-polarised): 2.7 min on 32 vCPUs (Intel Xeon)."]}}